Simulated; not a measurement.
{"step": "Ni(PF3)3* → Ni(PF3)2* + PF3*", "face": "NiSi(010)", "about": "Part of a network of reactions for the thermal atomic layer deposition of NiSi on itself. The slab was cut from the crystal at rev-vdW-DF2's lattice (a = 5.156, b = 3.364, c = 5.600 Å), and is 6.7 Å thick, with its lowest 40% of atoms held and Ni and Si outermost. In rev-vdW-DF2 its surface energy is 16% above that of the lowest face that was tried, (111), at chemical potentials midway between those of the film's equilibria with its two neighbouring solids. In rev-vdW-DF2's tests of this slab with Cl, CO and an adatom, a finer k-mesh than the energies' moved an energy of adsorption by up to 0.01 eV (0.9%), a wider cell (where the site was the same) by 0.05 eV (3.9%), and more held layers by 0.03 eV (2.3%), where the percentages are of those energies' mean size. Large adsorbates in the wide cell also shift the top atoms sideways, by up to 0.5 Å, which those tests don't cover. ", "method": "Plane-wave PAW DFT in our DFT code. rev-vdW-DF2 made the structures and vibrations, from starts that learned potentials proposed, and r²SCAN+rVV10, optB88-vdW and RPBE are single points on those structures. optB88-vdW is close kin to rev-vdW-DF2, so their agreement shows little, and RPBE has no dispersion, so it binds large fragments too weakly. A star marks what is adsorbed. Each fragment is alone in its cell on a clean face, where a film that grows is crowded and rough. Energies are electronic, with no zero-point energy unless they say so. The slab is Ni60Si60, with its lowest 48 atoms held, in a cell of 1.73 nm² by 25 Å, with a dipole correction. Its k-mesh is 2×2 shifted for structures and 3×3 shifted for energies, which are extrapolated from a Gaussian smearing of 0.2 eV. Each energy had a search for lower electronic states. rev-vdW-DF2's also tested for a magnet, and the other methods have spin only where it found one. Wavenumbers are with the slab held still, so by the reduced mass the stretch of a bond to one of its atoms is too low, by up to about half where that atom is much the lighter. Reactants and products are each at their lowest found, and apart, from runs that aren't among those timed here. Atoms count as bonded within 1.22 times the sum of their covalent radii plus 0.1 Å, and hollows of different stacking aren't told apart.", "search": "The learned potential PET-MAD began 18 scans and 40 guesses with the bonds half made, and refined the lowest, which it also tried at 24 other places. Another learned potential climbed from 32 copies of the lowest tops. DFT tried 3 of the lowest paths, and a lower one may exist. Moves between sites and conformers are taken to be faster than the step. One calculator jumped between all these structures, which is the likely cause of any warning on its trajectory's energy.", "known_errors": ["Against 15 barriers of small molecules on Ru, Rh, Ir and NiAl, derived from measurements (three are those of functionals that match molecular beams, one of them RPBE), the mean absolute error was 0.41 eV (46% of the mean size) in rev-vdW-DF2, 0.50 (55%) in r²SCAN+rVV10, 0.35 (39%) in optB88-vdW and 0.16 (18%) in RPBE. On average rev-vdW-DF2 put the 7 from the gas 0.56 eV (77%) too low, the 5 splittings on the surface 0.29 eV (31%) too low and the 3 recombinations 0.28 eV (22%) too high. In rev-vdW-DF2, 29 differences between them of over 0.2 eV (0.87 on average) were 58% off, and 86% had the right sign. So rev-vdW-DF2 missed our pass mark (0.2 eV and 25%, with differences under 50% off and 85% right in sign). RPBE met it. Trends between faces are barely tested. No measured case had a halogen, a precursor or a large ligand, or was on Mo or a silicide.", "In all 26 whole reactions that were checked against tabulated enthalpies (of metal halides, carbonyls and RuO₄), all four methods put the way from the gaseous precursor to the film too far uphill, by a mean 1.6 to 1.9 eV a molecule (47% to 57% of the mean size). Their spread doesn't show this error, and how it's shared among the steps is unknown.", "A random 162 steps were searched again on PET-MAD alone, about three times as hard and from another seed. In rev-vdW-DF2 its top was over 0.1 eV lower (about 14% of a typical barrier) in 24, and that much higher in 11. Only 10 of the lower ones were converged saddles that lead to the products, and those were at most 0.5 eV lower.", "As a test of the program alone, VASP made r²SCAN+rVV10 single points on the same structures for 1099 steps of smaller fragments without spin. Its barriers differed from our DFT code's by a mean 0.004 eV (0.6% of their mean size), and by at most 0.03."], "outcome": "The top is a saddle that was converged on DFT's forces, with a negative curvature along its mode. DFT relaxations from its two sides gave the structures before and after it. Those could stop at 0.05 eV/Å, so either may be a shelf and no true minimum.", "top_above_the_reactants_eV": {"rev-vdW-DF2": 0.18, "r²SCAN+rVV10": 0.09, "optB88-vdW": 0.21}, "reaction_energy_eV": {"rev-vdW-DF2": -0.53, "r²SCAN+rVV10": -0.65, "optB88-vdW": -0.56, "signs": "differ, but only by RPBE's"}, "rates": {"about": "By transition-state theory, at kT/h over the highest in free energy of the top and the two sides, with no tunnelling, diffusion or count of equivalent paths. Where two fragments meet, a constant is per site, and is to be multiplied by both coverages. The adsorbate's atoms vibrate harmonically on a rigid slab, with imaginary modes and those under 50 cm⁻¹ raised to that, which understates the entropy of what is loosely bound.", "°C": [200, 300, 400], "forward": {"rev-vdW-DF2_zero_point_change_to_the_top_eV": -0.04, "rev-vdW-DF2_prefactor_over_the_top_at_300_°C_per_s": "1.0e+12", "log10_rate_constant_per_s": {"rev-vdW-DF2": [10.4, 10.7, 10.9], "r²SCAN+rVV10": [11.4, 11.5, 11.6], "optB88-vdW": [10.1, 10.4, 10.7], "RPBE": [5.1, 6.3, 7.2], "range": [6.3, 5.2, 4.4], "range_without_RPBE": [1.3, 1.1, 0.9]}}, "backward": {"rev-vdW-DF2_zero_point_change_to_the_top_eV": -0.03, "rev-vdW-DF2_prefactor_over_the_top_at_300_°C_per_s": "9.0e+11", "log10_rate_constant_per_s": {"rev-vdW-DF2": [4.7, 6.0, 6.9], "r²SCAN+rVV10": [4.4, 5.7, 6.7], "optB88-vdW": [4.0, 5.5, 6.4], "RPBE": [5.5, 6.7, 7.5], "range": [1.5, 1.2, 1.1], "range_without_RPBE": [0.7, 0.5, 0.5]}}}, "in_rev-vdW-DF2": {"apart": {"Ni(PF3)3*": "Ni to 2 Ni and 1 Si", "Ni(PF3)2*": "Ni to 1 Ni and 2 Si", "PF3*": "P to 1 Ni"}, "along_the_path": {"before": {"eV_against_the_top_on_the_structures_mesh": -0.05, "parting_Ni1–P3_Å": 2.19, "bonded": "Ni to 1 Ni and 2 Si; P to 1 Ni; P to 1 Si"}, "top": {"eV_against_the_top_on_the_structures_mesh": 0.0, "parting_Ni1–P3_Å": 2.52, "bonded": "Ni to 2 Ni and 2 Si; P to 1 Ni; P to 1 Si"}, "after": {"eV_against_the_top_on_the_structures_mesh": -0.42, "parting_Ni1–P3_Å": 3.58, "bonded": "Ni to 2 Ni and 2 Si; P to 1 Ni"}}, "at_the_top": {"bonds_to_the_slab_Å": {"Ni1–Si(s)": [2.31, 2.34], "Ni1–Ni(s)": [2.52, 2.73], "P3–Ni(s)": [2.23], "P7–Si(s)": [2.52]}, "own_bonds_Å": {"Ni1–P3": 2.52, "F2–P3": 1.58, "P3–F4": 1.6, "P3–F5": 1.59, "Ni1–P7": 2.44, "F6–P7": 1.62, "P7–F8": 1.6, "P7–F9": 1.63, "Ni1–P11": 2.11, "F10–P11": 1.58, "P11–F12": 1.57, "P11–F13": 1.59}, "bader_charge_e": -0.56, "bader_charges_e": {"Ni1": -0.08, "F2": -0.8, "P3": 2.27, "F4": -0.79, "F5": -0.8, "F6": -0.81, "P7": 2.03, "F8": -0.79, "F9": -0.79, "F10": -0.8, "P11": 2.39, "F12": -0.77, "F13": -0.81}, "work_function_eV": {"clean": 5.02, "with_it": 5.36}, "d_band_centre_of_the_bonded_atoms_when_clean_eV": -2.02, "largest_move_of_a_slab_atom_Å": 0.44, "wavenumbers_cm-1": "52i 31 35 44 54 58 67 79 91 108 118 123 148 157 171 175 177 186 210 217 283 294 321 338 355 371 387 467 474 485 668 701 739 758 771 779 805 812 856", "structure_Å": "Ni1 0.00 0.00 1.33; F2 1.58 -3.12 2.80; P3 1.64 -1.59 2.38; F4 1.11 -1.08 3.81; F5 3.16 -1.27 2.72; F6 -3.35 -1.62 2.05; P7 -1.73 -1.52 2.13; F8 -1.35 -2.79 3.03; F9 -1.88 -0.57 3.44; F10 1.68 2.11 3.04; P11 0.23 1.57 2.73; F12 -0.26 1.45 4.21; F13 -0.45 2.97 2.40; Ni(s) -0.08 0.24 -1.39; Si(s) -1.88 0.64 0.09; Si(s) 1.71 0.83 0.01; Ni(s) 1.65 -1.50 0.15; Si(s) -1.72 -2.97 0.07"}}, "notes": ["Whatever has over nine atoms other than H is in a wider cell than the rest. Each energy is taken against its own cell's clean slab."], "doubts": ["Some of these results are doubtful; see the notes after them."], "notes_on_the_results": {"doubts": ["Ni(PF3)3* moves distant atoms of the slab by up to 0.45 Å, so its energy may include a change of the face itself."]}, "run_times": ["a search for a fragment's poses with the learned potential PET-MAD (133 atoms): 1,801 s on 16 vCPUs (AMD EPYC).", "a search for a step's saddles with the learned potential PET-MAD (133 atoms): 4,245 s on 16 vCPUs (AMD EPYC).", "rev-vdW-DF2 search for a saddle and its ends in our DFT code, with the learned potential PET-MAD choosing the steps, 2 runs (133 atoms): 457 to 12,098 s each on 16 vCPUs (AMD EPYC, Intel Xeon).", "rev-vdW-DF2 relaxation of a slab in our DFT code (120 atoms): 128 s on 16 vCPUs (Intel Xeon).", "rev-vdW-DF2 single point on a slab in our DFT code, with a search for lower electronic states, 3 runs (120 to 133 atoms): 95 to 810 s each on 16 vCPUs (AMD EPYC, Intel Xeon).", "r²SCAN+rVV10 single point on a slab in our DFT code, with a search for lower electronic states, 2 runs (120 to 133 atoms): 472 to 541 s each on 16 vCPUs (AMD EPYC, Intel Xeon).", "optB88-vdW single point on a slab in our DFT code, with a search for lower electronic states, 2 runs (120 to 133 atoms): 124 to 279 s each on 16 vCPUs (AMD EPYC, Intel Xeon).", "RPBE single point on a slab in our DFT code, with a search for lower electronic states, 2 runs (120 to 133 atoms): 119 to 151 s each on 16 vCPUs (Intel Xeon).", "searches for saddles and their ends with a learned potential, and not DFT (133 atoms): 38 s on one shared H100.", "rev-vdW-DF2 force constants of an adsorbate by finite differences in our DFT code, 3 runs (133 atoms): 750 to 1,666 s each on 16 vCPUs (AMD EPYC, Intel Xeon)."]}